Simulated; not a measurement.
{"series": "Binding of C₃H₆NO₂⁻, to give M(II) with 1 × L-alaninate, at a net charge of +1", "what_changes": "the element M", "about": "These values are gathered from the members' own records, and the series may have further members that aren't given here. A pair of members is compared in the methods that have both. The methods disagree on it if two put it in opposite orders, each by more than any stated margin, and it's otherwise too close to tell if one is within that margin. Signs are counted likewise. A percentage is null where the mean size is within the margin. Agreement between methods doesn't show that they're right.", "quantities": [{"quantity": "log₁₀ K of binding, with 12 outer waters", "methods_and_checks": ["Single points in def2-TZVPD and SMD water, with any CCSD(T) in a local approximation (DLPNO) and near its basis limit, on B3LYP-D4's structures and vibrations of the lowest forms that a learned potential proposed, at 25 °C. Any CCSD(T) has ωB97M-V's outer waters. All methods share their arrangements, which scatter by about 6 kJ/mol a solute, so small differences between members may be chance. Against 553 binding constants that were measured, or follow from measured constants, ωB97M-V's values with 12 outer waters were 2.5 powers of ten off on average (50% of their mean size), with a mean error of +1.8. The other methods' average misses were: PBE0-D3(BJ) 3.3, r²SCAN-D4 2.9, CCSD(T) 2.5 (on 131). Between like-charged cases that differ only in the ion or the ligand, the 2741 changes were off by 67% of their measured mean size, and 92% of the 1754 of a power of ten or more had the right sign. Within one oxidation state, the 2708 changes were off by 67% of their measured mean size, and 92% of the 1736 of a power of ten or more had the right sign. The check of ωB97M-V, whose marks were 2 powers of ten, 50% and 85%, was missed."], "members": [{"member": "Co", "note": "[Co(H₂O)₆]²⁺ + C₃H₆NO₂⁻ ⇌ [Co(C₃H₆NO₂)(H₂O)₄]⁺ + 2 H₂O.", "ωB97M-V": 7.9, "PBE0-D3(BJ)": 9.0, "r²SCAN-D4": 7.9}, {"member": "Cu", "note": "[Cu(H₂O)₆]²⁺ + C₃H₆NO₂⁻ ⇌ [Cu(C₃H₆NO₂)(H₂O)₃]⁺ + 3 H₂O.", "ωB97M-V": 11.5, "PBE0-D3(BJ)": 12.7, "r²SCAN-D4": 11.7}, {"member": "Zn", "note": "[Zn(H₂O)₆]²⁺ + C₃H₆NO₂⁻ ⇌ [Zn(C₃H₆NO₂)(H₂O)₄]⁺ + 2 H₂O.", "ωB97M-V": 7.8, "PBE0-D3(BJ)": 8.6, "r²SCAN-D4": 7.1, "CCSD(T)": 8.7}], "agreement": {"margin": 0.5, "all methods": {"on_each_member's_sign": {"agree": 3, "disagree": 0}, "on_each_pair's_order": {"agree": 2, "disagree": 0, "too_close_to_tell": 1}}, "PBE0-D3(BJ) against ωB97M-V": {"on_each_member's_sign": {"agree": 3, "disagree": 0}, "on_each_pair's_order": {"agree": 2, "disagree": 0, "too_close_to_tell": 1}, "mean_difference": 1.03, "mean_absolute_difference_as_percent_of_the_mean_size": 11.4, "mean_absolute_difference_in_changes_between_members_as_percent_of_their_mean_size": 10.8}, "r²SCAN-D4 against ωB97M-V": {"on_each_member's_sign": {"agree": 3, "disagree": 0}, "on_each_pair's_order": {"agree": 2, "disagree": 0, "too_close_to_tell": 1}, "mean_difference": -0.167, "mean_absolute_difference_as_percent_of_the_mean_size": 3.3, "mean_absolute_difference_in_changes_between_members_as_percent_of_their_mean_size": 24.3}}}, {"quantity": "log₁₀ K of binding, with no outer waters", "methods_and_checks": ["Single points in def2-TZVPD and SMD water, with any CCSD(T) in a local approximation (DLPNO) and near its basis limit, on B3LYP-D4's structures and vibrations of the lowest forms that a learned potential proposed, at 25 °C. Each species' form was chosen by ωB97M-V, allowing for outer waters, and so needn't be its lowest without them, or in another method. Against 553 binding constants that were measured, or follow from measured constants, ωB97M-V's values with no outer waters were 9.3 powers of ten off on average (185% of their mean size), with a mean error of +9.3. The other methods' average misses were: PBE0-D3(BJ) 10.0, r²SCAN-D4 10.1, LC-ωPBE-D3(BJ) 10.4, CCSD(T) 9.1 (on 188). Between like-charged cases that differ only in the ion or the ligand, the 2741 changes were off by 121% of their measured mean size, and 93% of the 1754 of a power of ten or more had the right sign. Within one oxidation state, the 2708 changes were off by 120% of their measured mean size, and 93% of the 1736 of a power of ten or more had the right sign. The check of ωB97M-V, whose marks were 2 powers of ten, 50% and 85%, was missed."], "members": [{"member": "Co", "note": "[Co(H₂O)₆]²⁺ + C₃H₆NO₂⁻ ⇌ [Co(C₃H₆NO₂)(H₂O)₄]⁺ + 2 H₂O.", "ωB97M-V": 13.4, "PBE0-D3(BJ)": 14.3, "r²SCAN-D4": 13.9, "LC-ωPBE-D3(BJ)": 15.2}, {"member": "Cu", "note": "[Cu(H₂O)₆]²⁺ + C₃H₆NO₂⁻ ⇌ [Cu(C₃H₆NO₂)(H₂O)₄]⁺ + 2 H₂O.", "ωB97M-V": 18.9, "PBE0-D3(BJ)": 20.2, "r²SCAN-D4": 20.8, "LC-ωPBE-D3(BJ)": 21.6}, {"member": "Zn", "note": "[Zn(H₂O)₆]²⁺ + C₃H₆NO₂⁻ ⇌ [Zn(C₃H₆NO₂)(H₂O)₄]⁺ + 2 H₂O.", "ωB97M-V": 12.9, "PBE0-D3(BJ)": 13.6, "r²SCAN-D4": 12.8, "LC-ωPBE-D3(BJ)": 14.4, "CCSD(T)": 13.8}], "agreement": {"margin": 0.5, "all methods": {"on_each_member's_sign": {"agree": 3, "disagree": 0}, "on_each_pair's_order": {"agree": 2, "disagree": 0, "too_close_to_tell": 1}}, "PBE0-D3(BJ) against ωB97M-V": {"on_each_member's_sign": {"agree": 3, "disagree": 0}, "on_each_pair's_order": {"agree": 2, "disagree": 0, "too_close_to_tell": 1}, "mean_difference": 0.967, "mean_absolute_difference_as_percent_of_the_mean_size": 6.4, "mean_absolute_difference_in_changes_between_members_as_percent_of_their_mean_size": 10.0}, "r²SCAN-D4 against ωB97M-V": {"on_each_member's_sign": {"agree": 3, "disagree": 0}, "on_each_pair's_order": {"agree": 2, "disagree": 0, "too_close_to_tell": 1}, "mean_difference": 0.767, "mean_absolute_difference_as_percent_of_the_mean_size": 5.5, "mean_absolute_difference_in_changes_between_members_as_percent_of_their_mean_size": 33.3}, "LC-ωPBE-D3(BJ) against ωB97M-V": {"on_each_member's_sign": {"agree": 3, "disagree": 0}, "on_each_pair's_order": {"agree": 2, "disagree": 0, "too_close_to_tell": 1}, "mean_difference": 2.0, "mean_absolute_difference_as_percent_of_the_mean_size": 13.3, "mean_absolute_difference_in_changes_between_members_as_percent_of_their_mean_size": 20.0}}}, {"quantity": "the product's shortest bond from the centre to that ligand, in Å", "methods_and_checks": ["B3LYP-D4 in C-PCM water, with no outer waters. Each species' form was chosen by ωB97M-V, allowing for outer waters, and so needn't be its lowest without them, or in another method."], "members": [{"member": "Co", "note": "In [Co(C₃H₆NO₂)(H₂O)₄]⁺.", "B3LYP-D4": 2.059}, {"member": "Cu", "note": "In [Cu(C₃H₆NO₂)(H₂O)₄]⁺.", "B3LYP-D4": 1.966}, {"member": "Zn", "note": "In [Zn(C₃H₆NO₂)(H₂O)₄]⁺.", "B3LYP-D4": 2.067}]}]}